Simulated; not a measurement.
{"formula": "SrBr2", "space_group": "Pnma", "property": "electric field gradients and quadrupole couplings", "method": {"name": "r²SCAN+rVV10", "program": "dft", "known_error": "In our tests on 74 crystals, 83 quadrupole couplings of various elements lay typically 10% from the measured ones, and within 25% four times in five, though small ones can be far off."}, "notes": ["The gradients are for atoms at rest. Vzz is the tensor's principal value of largest size. A coupling is the size of eQVzz/h, for the isotope's tabulated quadrupole moment Q (Stone, IAEA, INDC(NDS)-0833, 2021). A site's number counts its element's sites in the structure's order.", "The remaining notes are on the crystal's structure and ground state.", "A real form can lie above another if it is made at high pressure or temperature. DFT can also misrank two forms, as r²SCAN puts rutile above anatase, and hcp Co above bcc.", "The gap of a halide in r²SCAN+rVV10 is typically 25 to 35% too narrow, by our tests."], "caution": "Some of these results are doubtful; see the notes after them.", "structure": {"cell": {"a": 11.279, "b": 4.675, "c": 7.753}, "sites": [["Sr", "4c", 0.1684, 0.25, 0.1377], ["Br", "4c", 0.3781, 0.25, 0.8833], ["Br", "4c", 0.3905, 0.25, 0.3817]], "relaxed_in": "r²SCAN+rVV10", "starting_structure": "a calculated one from the Materials Project"}, "values": {"sites": {"Sr": {"Vzz_1e21_V_per_m2": 1.19, "asymmetry": 0.8, "isotope": "87Sr", "quadrupole_coupling_size_MHz": 8.79, "highest_NQR_line_MHz": 1.39}, "Br1": {"Vzz_1e21_V_per_m2": -4.45, "asymmetry": 0.01, "Vzz_axis": "at 69° to its shortest bond (to Sr)", "isotope": "79Br", "quadrupole_coupling_size_MHz": 33.3, "highest_NQR_line_MHz": 16.6}, "Br2": {"Vzz_1e21_V_per_m2": 2.63, "asymmetry": 0.5, "Vzz_axis": "towards a neighbouring Sr", "isotope": "79Br", "quadrupole_coupling_size_MHz": 19.6, "highest_NQR_line_MHz": 10.2}}}, "ground_state": {"method": "r²SCAN+rVV10", "program": "dft", "energy_above_hull_meV_per_atom": 12, "magnetic_order": "none"}, "notes_on_the_results": {"notes": ["By Löwdin's projections, Br1's p orbital along the axis of Vzz holds 1.84 electrons, and the two across it 1.80 each on average; Br2's p orbital along the axis of Vzz holds 1.80 electrons, and the two across it 1.82 each on average. These counts move charge from anions to cations, so they compare only between sites with like neighbours, and to about 0.03 electron. In our tests an imbalance of under 0.2 electron followed the gradient poorly.", "Where the asymmetry is near 1, Vzz's sign and axis say little.", "The remaining notes are on the crystal's structure and ground state.", "The crystal lies 12 meV per atom above another structure of this formula, a measured one (COD 1535424) in space group P4/n."]}, "run_times": {"this_property": ["r²SCAN+rVV10 single point with electric field gradients (12 atoms, 96 k-points): 19 s on 4 vCPUs (AMD EPYC).", "r²SCAN+rVV10 single point (12 atoms, 96 k-points): 32 s on 4 vCPUs (AMD EPYC).", "Together these used 3.4 vCPU-minutes."]}}